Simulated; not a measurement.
{"formula": "RbBr", "space_group": "Fm-3m", "property": "orbital make-up of the electronic states", "method": {"name": "r²SCAN+rVV10, with Löwdin's projections of the states", "program": "our DFT code", "known_error": "In our tests on 61 crystals, our DFT code and VASP agreed within 0.05 eV on a centre and 1 point on a share nine times in ten, but another choice of orbitals often changes a share by 10 to 60% of itself, and typically moves a centre by 0.1 eV, or by 0.3 for an early metal's d and 0.7 for a metal's p."}, "notes": ["Our DFT code projects the states on free atoms' orbitals, made orthogonal by Löwdin's method, and our own script averages over energy, so counts and shares are approximate.", "A shell's centre is the mean energy of the middle 80% of its filled states, over all its element's atoms, and its marks are the means around their 10% and 90% points. Its count includes its share of the bonds, so a formally empty shell has one too.", "Energies are from the valence-band top, and states are counted down to −17 eV. A shell may have gaps between its marks, so its centre is a mean and needn't be a level. Weight in a distant band can pull a mark far out, and the centre too.", "The shares of the highest filled and the lowest empty state are means over any states that are degenerate with them. Those within 0.3 eV can differ, since a flatter band nearby can outweigh that state.", "These states are calculated without spin–orbit coupling, which would split Br 4p and Rb 4p.", "The remaining notes are on the crystal's structure and ground state.", "The gap of a halide in r²SCAN+rVV10 is typically 25 to 35% too narrow, by our tests."], "caution": "Some of these results are doubtful; see the notes after them.", "values": {"filled_shells": {"Rb 4p": {"electrons_per_atom": 6.0, "centre_eV": -8.69, "lower_mark_eV": -8.8, "upper_mark_eV": -8.6}, "Br 4p": {"electrons_per_atom": 5.8, "centre_eV": -0.37, "lower_mark_eV": -0.7, "upper_mark_eV": -0.2}}, "shares_within_0.3_eV_of_the_valence_band_top_percent": {"Br 4p": 98, "the rest": 2}, "shares_within_0.3_eV_of_the_conduction_band_bottom_percent": {"Br 4p": 2, "the rest": 98}, "shares_of_the_highest_filled_state_percent": {"Br 4p": 99, "the rest": 1}, "shares_of_the_lowest_empty_state_percent": {"the rest": 100}}, "structure": {"cell": {"a": 6.847}, "sites": [["Rb", "4a", 0, 0, 0], ["Br", "4b", 0.5, 0.5, 0.5]], "relaxed_in": "r²SCAN+rVV10", "starting_structure": "a measured one from the Crystallography Open Database"}, "ground_state": {"method": "r²SCAN+rVV10", "program": "our DFT code", "energy_above_hull_meV_per_atom": 0, "magnetic_order": "none"}, "notes_on_the_results": {"notes": ["The highest energy at which Rb 4p holds most of the states is −8.59 eV, and the next band begins 7.60 eV above that.", "The rest of the states lies in shells that aren't named, such as most elements' outer s, or in no orbital, as between the atoms. At the conduction-band bottom it is so large that the named shells are a poor description. Most metals' empty p shells aren't projected on, so their neighbours' counts and shares take in part of that weight."]}, "run_times": {"this_property": ["Our DFT code, r²SCAN+rVV10 single point with density of states (2 atoms, 7×7×7 k-mesh, 14×14×14 k-mesh for the density of states): 4 s on 4 vCPUs (AMD EPYC)."]}}